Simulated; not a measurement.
{"formula": "C14H11BrO2S", "space_group": "P2_1", "property": "electric field gradients and quadrupole couplings", "method": {"name": "r²SCAN+rVV10", "program": "dft", "known_error": "In our tests on 74 crystals, 83 quadrupole couplings of various elements lay typically 10% from the measured ones, and within 25% four times in five, though small ones can be far off."}, "notes": ["The gradients are for atoms at rest. Vzz is the tensor's principal value of largest size. A coupling is the size of eQVzz/h, for the isotope's tabulated quadrupole moment Q (Stone, IAEA, INDC(NDS)-0833, 2021). A site's number counts its element's sites in the structure's order.", "Our tests had no ²H. Where water or a CH₃, NH₃ or NH₄ group turns, a measured coupling is an average, and can be far smaller.", "The remaining notes are on the crystal's structure and ground state.", "In a crystal of molecules, the gap in r²SCAN+rVV10 was typically 35 to 45% narrower than by G₀W₀ in our tests."], "caution": "Some of these results are doubtful; see the notes after them.", "values": {"sites": {"C1": {"Vzz_1e21_V_per_m2": 2.05, "asymmetry": 0.3}, "C2": {"Vzz_1e21_V_per_m2": -3.63, "asymmetry": 0.06}, "C3": {"Vzz_1e21_V_per_m2": 3.05, "asymmetry": 0.11}, "C4": {"Vzz_1e21_V_per_m2": 1.95, "asymmetry": 0.55}, "C5": {"Vzz_1e21_V_per_m2": 5.01, "asymmetry": 0.07}, "C6": {"Vzz_1e21_V_per_m2": -2.84, "asymmetry": 0.84}, "C7": {"Vzz_1e21_V_per_m2": -2.4, "asymmetry": 0.4}, "C8": {"Vzz_1e21_V_per_m2": 2.15, "asymmetry": 0.35}, "C9": {"Vzz_1e21_V_per_m2": 2.16, "asymmetry": 0.27}, "C10": {"Vzz_1e21_V_per_m2": 2.09, "asymmetry": 0.54}, "C11": {"Vzz_1e21_V_per_m2": -1.64, "asymmetry": 0.92}, "C12": {"Vzz_1e21_V_per_m2": 3.16, "asymmetry": 0.17}, "C13": {"Vzz_1e21_V_per_m2": 3.94, "asymmetry": 0.3}, "C14": {"Vzz_1e21_V_per_m2": 4.01, "asymmetry": 0.25}, "H1": {"Vzz_1e21_V_per_m2": 2.61, "asymmetry": 0.1, "isotope": "2H", "quadrupole_coupling_size_MHz": 0.18, "highest_NQR_line_MHz": 0.14}, "H2": {"Vzz_1e21_V_per_m2": 2.85, "asymmetry": 0.06, "isotope": "2H", "quadrupole_coupling_size_MHz": 0.197, "highest_NQR_line_MHz": 0.151}, "H3": {"Vzz_1e21_V_per_m2": 2.88, "asymmetry": 0.07, "isotope": "2H", "quadrupole_coupling_size_MHz": 0.199, "highest_NQR_line_MHz": 0.153}, "H4": {"Vzz_1e21_V_per_m2": 2.92, "asymmetry": 0.08, "isotope": "2H", "quadrupole_coupling_size_MHz": 0.201, "highest_NQR_line_MHz": 0.155}, "H5": {"Vzz_1e21_V_per_m2": 2.89, "asymmetry": 0.09, "isotope": "2H", "quadrupole_coupling_size_MHz": 0.2, "highest_NQR_line_MHz": 0.154}, "H6": {"Vzz_1e21_V_per_m2": 2.87, "asymmetry": 0.07, "isotope": "2H", "quadrupole_coupling_size_MHz": 0.199, "highest_NQR_line_MHz": 0.152}, "H7": {"Vzz_1e21_V_per_m2": 2.79, "asymmetry": 0.08, "isotope": "2H", "quadrupole_coupling_size_MHz": 0.193, "highest_NQR_line_MHz": 0.148}, "H8": {"Vzz_1e21_V_per_m2": 2.85, "asymmetry": 0.07, "isotope": "2H", "quadrupole_coupling_size_MHz": 0.197, "highest_NQR_line_MHz": 0.151}, "H9": {"Vzz_1e21_V_per_m2": 2.77, "asymmetry": 0.07, "isotope": "2H", "quadrupole_coupling_size_MHz": 0.192, "highest_NQR_line_MHz": 0.147}, "H10": {"Vzz_1e21_V_per_m2": 2.77, "asymmetry": 0.03, "isotope": "2H", "quadrupole_coupling_size_MHz": 0.191, "highest_NQR_line_MHz": 0.145}, "H11": {"Vzz_1e21_V_per_m2": 2.83, "asymmetry": 0.07, "isotope": "2H", "quadrupole_coupling_size_MHz": 0.196, "highest_NQR_line_MHz": 0.15}, "O1": {"Vzz_1e21_V_per_m2": 16.6, "asymmetry": 0.63, "isotope": "17O", "quadrupole_coupling_size_MHz": 10.3, "highest_NQR_line_MHz": 2.89}, "O2": {"Vzz_1e21_V_per_m2": -16.1, "asymmetry": 0.04, "isotope": "17O", "quadrupole_coupling_size_MHz": 9.97, "highest_NQR_line_MHz": 2.99}, "S": {"Vzz_1e21_V_per_m2": 15.9, "asymmetry": 0.49, "isotope": "33S", "quadrupole_coupling_size_MHz": 26.7, "highest_NQR_line_MHz": 13.9}, "Br": {"Vzz_1e21_V_per_m2": 76.2, "asymmetry": 0.11, "Vzz_axis": "towards a neighbouring C", "isotope": "79Br", "quadrupole_coupling_size_MHz": 569, "highest_NQR_line_MHz": 285}}}, "structure": {"cell": {"a": 3.897, "b": 10.627, "c": 14.573, "beta": 91}, "sites": [["C", "2a", 0.0139, 0, 0.4287], ["C", "2a", 0.0858, 0.9129, 0.3594], ["C", "2a", 0.1185, 0.9756, 0.5181], ["C", "2a", 0.1639, 0.0416, 0.0036], ["C", "2a", 0.196, 0.5398, 0.7535], ["C", "2a", 0.2204, 0.0274, 0.9088], ["C", "2a", 0.264, 0.9366, 0.0515], ["C", "2a", 0.2735, 0.8041, 0.3807], ["C", "2a", 0.304, 0.8666, 0.5412], ["C", "2a", 0.3379, 0.8975, 0.7115], ["C", "2a", 0.3626, 0.9128, 0.8848], ["C", "2a", 0.3816, 0.7826, 0.4699], ["C", "2a", 0.4211, 0.8377, 0.6332], ["C", "2a", 0.4651, 0.8504, 0.7999], ["H", "2a", 0.0337, 0.6224, 0.7426], ["H", "2a", 0.0553, 0.0432, 0.571], ["H", "2a", 0.0573, 0.1251, 0.0344], ["H", "2a", 0.1277, 0.5852, 0.5868], ["H", "2a", 0.1634, 0.9766, 0.7112], ["H", "2a", 0.2446, 0.9197, 0.1243], ["H", "2a", 0.2588, 0.5312, 0.8262], ["H", "2a", 0.336, 0.7392, 0.326], ["H", "2a", 0.4321, 0.5479, 0.715], ["H", "2a", 0.4074, 0.2572, 0.3598], ["H", "2a", 0.4677, 0.1992, 0.5141], ["O", "2a", 0.0148, 0.4267, 0.729], ["O", "2a", 0.3539, 0.2549, 0.1936], ["S", "2a", 0.4286, 0.8237, 0.9827], ["Br", "2a", 0.1247, 0.1634, 0.8289]], "relaxed_in": "r²SCAN+rVV10", "starting_structure": "a measured one from the Crystallography Open Database"}, "ground_state": {"method": "r²SCAN+rVV10", "program": "dft", "energy_above_hull_meV_per_atom": 246, "magnetic_order": "none"}, "notes_on_the_results": {"notes": ["Among the atoms of Br, Vzz lies along 2 different directions.", "By Löwdin's projections, Br's p orbital along the axis of Vzz holds 1.18 electrons, and the two across it 1.93 each on average. These counts move charge from anions to cations, so they compare only between sites with like neighbours, and to about 0.03 electron. In our tests such counts followed large changes of a gradient, but not always those of about 10%.", "Where the asymmetry is near 1, Vzz's sign and axis say little."]}, "run_times": {"this_property": ["r²SCAN+rVV10 single point with electric field gradients (58 atoms, 64 k-points): 35 s on 16 vCPUs (Intel Xeon).", "r²SCAN+rVV10 single point (58 atoms, 64 k-points): 24 s on 16 vCPUs (AMD EPYC).", "Together these used 16 vCPU-minutes."]}}